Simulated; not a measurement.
{"series": "Ions by the loss of O from TaOBrₙ, in the gas", "what_changes": "the number of Br ligands, n", "about": "These values are gathered from the members' own records, and the series may have further members that aren't given here. A pair of members is compared in the methods that have both. The methods disagree on it if two put it in opposite orders, each by more than any stated margin, and it's otherwise too close to tell if one is within that margin. Signs are counted likewise. A percentage is null where the mean size is within the margin. Agreement between methods doesn't show that they're right.", "quantities": [{"quantity": "the threshold at 0 K of dissociative attachment, with the electron on what is lost, in eV", "methods_and_checks": ["A threshold is the least energy that an electron has to bring for the parts at rest, with no barrier or resonance calculated, and a negative one means that the step gives out energy. Single points in PySCF, in a triple-zeta basis with diffuse functions (quadruple zeta for CCSD(T)), on ωB97X-D3(BJ) structures, with a shared spin–orbit shift and, unless the value is vertical, zero-point energy. A member may never have been made. Each ion has the lowest form that any start reached. Other isomers weren't searched for, and may lie lower. Thresholds of attachment aren't checked against measurements."], "members": [{"member": "e⁻ + TaO → Ta + O⁻", "note": "ωB97M-V is 0.38 eV from CCSD(T) for this value, so the main value is unsure. The spin–orbit shift, which is only rough for a transition metal's ions, is 0.18 eV for this value. Its own record has more doubts.", "ωB97M-V": 6.21, "PBE0-D3(BJ)": 6.39, "r²SCAN-D4": 6.66, "B2GP-PLYP-D3(BJ)": 6.68, "CCSD(T)": 6.59}, {"member": "e⁻ + TaOBr → TaBr + O⁻", "note": "The methods disagree on the spin of TaOBr: the singlet is lower in ωB97M-V, by up to 0.04 eV. The relaxed TaOBr is taken as the triplet in every method. The methods disagree on the spin of TaBr: the quintet is lower in PBE0-D3(BJ) and r²SCAN-D4, by up to 0.28 eV. The relaxed TaBr is taken as the triplet in every method. Its own record has more doubts.", "ωB97M-V": 6.26, "PBE0-D3(BJ)": 6.66, "r²SCAN-D4": 6.94, "B2GP-PLYP-D3(BJ)": 6.81, "CCSD(T)": 6.55}, {"member": "e⁻ + TaOBr2 → TaBr2 + O⁻", "note": "The doublet of TaBr2 lies too close to its quartet to be sure of its spin.", "ωB97M-V": 6.59, "PBE0-D3(BJ)": 6.55, "r²SCAN-D4": 6.77, "B2GP-PLYP-D3(BJ)": 6.92, "CCSD(T)": 6.77}], "agreement": {"margin": 0.05, "all methods": {"on_each_member's_sign": {"agree": 3, "disagree": 0}, "on_each_pair's_order": {"agree": 1, "disagree": 1, "too_close_to_tell": 1}}, "PBE0-D3(BJ) against ωB97M-V": {"on_each_member's_sign": {"agree": 3, "disagree": 0}, "on_each_pair's_order": {"agree": 1, "disagree": 1, "too_close_to_tell": 1}, "mean_difference": 0.18, "mean_absolute_difference_as_percent_of_the_mean_size": 3.3, "mean_absolute_difference_in_changes_between_members_as_percent_of_their_mean_size": 115.8}, "r²SCAN-D4 against ωB97M-V": {"on_each_member's_sign": {"agree": 3, "disagree": 0}, "on_each_pair's_order": {"agree": 1, "disagree": 1, "too_close_to_tell": 1}, "mean_difference": 0.437, "mean_absolute_difference_as_percent_of_the_mean_size": 6.9, "mean_absolute_difference_in_changes_between_members_as_percent_of_their_mean_size": 131.6}, "B2GP-PLYP-D3(BJ) against ωB97M-V": {"on_each_member's_sign": {"agree": 3, "disagree": 0}, "on_each_pair's_order": {"agree": 2, "disagree": 0, "too_close_to_tell": 1}, "mean_difference": 0.45, "mean_absolute_difference_as_percent_of_the_mean_size": 7.1, "mean_absolute_difference_in_changes_between_members_as_percent_of_their_mean_size": 57.9}, "CCSD(T) against ωB97M-V": {"on_each_member's_sign": {"agree": 3, "disagree": 0}, "on_each_pair's_order": {"agree": 2, "disagree": 0, "too_close_to_tell": 1}, "mean_difference": 0.283, "mean_absolute_difference_as_percent_of_the_mean_size": 4.5, "mean_absolute_difference_in_changes_between_members_as_percent_of_their_mean_size": 52.6}}}, {"quantity": "the threshold at 0 K of dissociative ionisation, in eV", "methods_and_checks": ["A threshold is the least energy that an electron has to bring for the parts at rest, with no barrier or resonance calculated, and a negative one means that the step gives out energy. Single points in PySCF, in a triple-zeta basis with diffuse functions (quadruple zeta for CCSD(T)), on ωB97X-D3(BJ) structures, with a shared spin–orbit shift and, unless the value is vertical, zero-point energy. A member may never have been made. Each ion has the lowest form that any start reached. Other isomers weren't searched for, and may lie lower. The check that follows covers only the members that are marked as within it. On 16 measured thresholds of dissociative ionisation (of halomethanes, three hydrides and three carbonyls), ωB97M-V is off by a mean of 0.25 eV (2.1%), which passes the limit of 3% that was set beforehand, as do its trends."], "members": [{"member": "e⁻ + TaO → Ta⁺ + O + 2 e⁻", "note": "CCSD(T) is unsure, since its triples move it by 0.81 eV for this value. One determinant may give only part of the spin–orbit lowering of the free Ta⁺, so thresholds that produce it may be too high.", "ωB97M-V": 15.39, "PBE0-D3(BJ)": 15.16, "r²SCAN-D4": 15.4, "B2GP-PLYP-D3(BJ)": 15.67, "CCSD(T)": 15.62}, {"member": "e⁻ + TaOBr → TaBr⁺ + O + 2 e⁻", "note": "The methods disagree on the spin of TaOBr: the singlet is lower in ωB97M-V, by up to 0.04 eV. The relaxed TaOBr is taken as the triplet in every method.", "ωB97M-V": 15.24, "PBE0-D3(BJ)": 15.18, "r²SCAN-D4": 15.48, "B2GP-PLYP-D3(BJ)": 15.48, "CCSD(T)": 15.38}, {"member": "e⁻ + TaOBr2 → TaBr2⁺ + O + 2 e⁻", "ωB97M-V": 15.64, "PBE0-D3(BJ)": 15.5, "r²SCAN-D4": 15.77, "B2GP-PLYP-D3(BJ)": 15.8, "CCSD(T)": 15.82}], "agreement": {"margin": 0.05, "all methods": {"on_each_member's_sign": {"agree": 3, "disagree": 0}, "on_each_pair's_order": {"agree": 2, "disagree": 1}}, "PBE0-D3(BJ) against ωB97M-V": {"on_each_member's_sign": {"agree": 3, "disagree": 0}, "on_each_pair's_order": {"agree": 2, "disagree": 0, "too_close_to_tell": 1}, "mean_difference": -0.143, "mean_absolute_difference_as_percent_of_the_mean_size": 0.9, "mean_absolute_difference_in_changes_between_members_as_percent_of_their_mean_size": 42.5}, "r²SCAN-D4 against ωB97M-V": {"on_each_member's_sign": {"agree": 3, "disagree": 0}, "on_each_pair's_order": {"agree": 2, "disagree": 1}, "mean_difference": 0.127, "mean_absolute_difference_as_percent_of_the_mean_size": 0.8, "mean_absolute_difference_in_changes_between_members_as_percent_of_their_mean_size": 57.5}, "B2GP-PLYP-D3(BJ) against ωB97M-V": {"on_each_member's_sign": {"agree": 3, "disagree": 0}, "on_each_pair's_order": {"agree": 3, "disagree": 0}, "mean_difference": 0.227, "mean_absolute_difference_as_percent_of_the_mean_size": 1.5, "mean_absolute_difference_in_changes_between_members_as_percent_of_their_mean_size": 30.0}, "CCSD(T) against ωB97M-V": {"on_each_member's_sign": {"agree": 3, "disagree": 0}, "on_each_pair's_order": {"agree": 3, "disagree": 0}, "mean_difference": 0.183, "mean_absolute_difference_as_percent_of_the_mean_size": 1.2, "mean_absolute_difference_in_changes_between_members_as_percent_of_their_mean_size": 22.5}}}, {"quantity": "the threshold at 0 K of dissociative attachment, with the electron on what remains, in eV", "methods_and_checks": ["A threshold is the least energy that an electron has to bring for the parts at rest, with no barrier or resonance calculated, and a negative one means that the step gives out energy. Single points in PySCF, in a triple-zeta basis with diffuse functions (quadruple zeta for CCSD(T)), on ωB97X-D3(BJ) structures, with a shared spin–orbit shift and, unless the value is vertical, zero-point energy. A member may never have been made. Each ion has the lowest form that any start reached. Other isomers weren't searched for, and may lie lower. Thresholds of attachment aren't checked against measurements."], "members": [{"member": "e⁻ + TaO → Ta⁻ + O", "note": "The spin–orbit shift, which is only rough for a transition metal's ions, is 0.13 eV for this value. One determinant may give only part of the spin–orbit lowering of the free Ta⁻, so thresholds that produce it may be too high.", "ωB97M-V": 7.9, "PBE0-D3(BJ)": 7.62, "r²SCAN-D4": 7.93, "B2GP-PLYP-D3(BJ)": 8.26, "CCSD(T)": 8.01}, {"member": "e⁻ + TaOBr → TaBr⁻ + O", "note": "The methods disagree on the spin of TaOBr: the singlet is lower in ωB97M-V, by up to 0.04 eV. The relaxed TaOBr is taken as the triplet in every method.", "ωB97M-V": 6.45, "PBE0-D3(BJ)": 6.66, "r²SCAN-D4": 7.04, "B2GP-PLYP-D3(BJ)": 6.87, "CCSD(T)": 6.63}, {"member": "e⁻ + TaOBr2 → TaBr2⁻ + O", "note": "The methods disagree on the spin of TaBr2⁻: the singlet is lower in r²SCAN-D4, by up to 0.07 eV. The relaxed TaBr2⁻ is taken as the triplet in every method.", "ωB97M-V": 6.17, "PBE0-D3(BJ)": 6.4, "r²SCAN-D4": 6.87, "B2GP-PLYP-D3(BJ)": 6.57, "CCSD(T)": 6.38}], "agreement": {"margin": 0.05, "all methods": {"on_each_member's_sign": {"agree": 3, "disagree": 0}, "on_each_pair's_order": {"agree": 3, "disagree": 0}}, "PBE0-D3(BJ) against ωB97M-V": {"on_each_member's_sign": {"agree": 3, "disagree": 0}, "on_each_pair's_order": {"agree": 3, "disagree": 0}, "mean_difference": 0.0533, "mean_absolute_difference_as_percent_of_the_mean_size": 3.5, "mean_absolute_difference_in_changes_between_members_as_percent_of_their_mean_size": 29.5}, "r²SCAN-D4 against ωB97M-V": {"on_each_member's_sign": {"agree": 3, "disagree": 0}, "on_each_pair's_order": {"agree": 3, "disagree": 0}, "mean_difference": 0.44, "mean_absolute_difference_as_percent_of_the_mean_size": 6.4, "mean_absolute_difference_in_changes_between_members_as_percent_of_their_mean_size": 38.7}, "B2GP-PLYP-D3(BJ) against ωB97M-V": {"on_each_member's_sign": {"agree": 3, "disagree": 0}, "on_each_pair's_order": {"agree": 3, "disagree": 0}, "mean_difference": 0.393, "mean_absolute_difference_as_percent_of_the_mean_size": 5.8, "mean_absolute_difference_in_changes_between_members_as_percent_of_their_mean_size": 3.5}, "CCSD(T) against ωB97M-V": {"on_each_member's_sign": {"agree": 3, "disagree": 0}, "on_each_pair's_order": {"agree": 3, "disagree": 0}, "mean_difference": 0.167, "mean_absolute_difference_as_percent_of_the_mean_size": 2.4, "mean_absolute_difference_in_changes_between_members_as_percent_of_their_mean_size": 5.8}}}]}